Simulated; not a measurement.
{"formula": "YMnSi2", "space_group": "Pnma", "property": "plasma frequency and Fermi velocity", "method": {"name": "r²SCAN", "program": "The DFT code and BoltzTraP2 26.3.1", "known_error": "In our tests on 28 metals, its plasma frequencies missed the measured ones by 13% in the median and were mostly too high, most of all in the magnets Fe and FeSn, at 1.7 and 2.6 times the measured."}, "notes": ["BoltzTraP2 interpolated the bands from 1475 irreducible k-points. The sums over the Fermi surface are at 300 K, without spin–orbit coupling. The plasma frequency is Drude's, unscreened. All electrons are taken to have one mean free path λ, which isn't calculated. Correlations that make electrons heavier are left out.", "These are the figures of the magnetic order that is given, and can change much with that order.", "The remaining notes are on the crystal's structure and ground state.", "r²SCAN can give a metal moments that are too large, or that the real one lacks, and can choose the wrong order."], "values": {"plasma_frequency_eV": 2.04, "rms_fermi_velocity_1e5_m_per_s": 2.12, "resistivity_times_mean_free_path_1e-16_ohm_m2": 27.9, "lowest_plasma_frequency_eV": 1.9, "highest_plasma_frequency_eV": 2.16, "resistivity_times_mean_free_path_along_best_axis_1e-16_ohm_m2": 25.4, "resistivity_times_mean_free_path_along_worst_axis_1e-16_ohm_m2": 32.4}, "structure": {"cell": {"a": 7.285, "b": 3.831, "c": 9.97}, "sites": [["Y", "4c", 0.1385, 0.25, 0.1298], ["Mn", "4c", 0.4915, 0.25, 0.8961], ["Si", "4c", 0.1636, 0.25, 0.8142], ["Si", "4c", 0.2199, 0.25, 0.4331]], "relaxed_in": "r²SCAN", "starting_structure": "a calculated one from the Alexandria database"}, "ground_state": {"method": "r²SCAN", "program": "dft", "energy_above_hull_meV_per_atom": 0, "magnetic_order": "antiferromagnetic"}, "notes_on_the_results": {"notes": ["The plasma frequency is 2.16 eV along b, 2.06 along c and 1.90 along a, with a root mean square of 2.04. On their own k-mesh, these sums have 0.62 states per eV and atom at the Fermi level.", "The resistivity times λ is 25.4 × 10⁻¹⁶ Ω m² along b, 26.9 along c and 32.4 along a, with a harmonic mean of 27.9."]}, "run_times": {"this_property": ["r²SCAN single point with band energies, 9 runs (16 atoms, 336 k-points, spin-polarised): from 40 s (bands at 216 k-points) to 94 s (bands at 542 k-points) on 16 vCPUs (Intel Xeon), summing to 11 min.", "BoltzTraP2, band interpolation and Boltzmann transport, 4 runs (16 atoms, 14 bands): from 3 s (80 irreducible k-points) to 10 s (1,475 irreducible k-points) on 4 vCPUs, summing to 22 s.", "Together these used 3.0 vCPU-hours."]}}